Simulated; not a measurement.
{"material": "amorphous Si₀.₈B₀.₂O₁.₉ on 4H-SiC", "family": "amorphous insulators on GaN and silicon carbide", "design": {"channel": "4H-SiC", "host": "Si", "guest": "B", "share": 0.2, "nitrogen": 0}, "what": "one periodic stack of amorphous Si₀.₈B₀.₂O₁.₉ and 4H-SiC(0001), with two interfaces", "formula": "B8C120H24O88Si152", "method": "Quenched from the melt with the learned potential PET-MAD, and partly relaxed in r²SCAN with the channel's inner planes held. The barriers use this stack's line-up, HSE06 edges for the channel, and dielectric-dependent PBE0 edges for the vibrating glass. The channel is two mirrored halves, whose backs are capped with hydrogen and face each other across a gap.", "check_against_measurements": {"summary": "Barriers for holes were compared with 18 photoemission values from three groups, mostly of simple oxides on GaN. A change of insulator within one group's values was 0.63 eV off, against 1.03 eV for predicting no change, but among the metal oxides alone it was hardly better than predicting no change. Barriers for electrons failed the same check (1.6 eV off, no better than no change), and oxynitrides, the interface's own dipole and the other properties are unchecked.", "properties": {"barrier for holes": {"bar": "missed, with an error in a change of 0.63 eV, where 0.5 was allowed and predicting no change gives 1.03", "least_change_taken_as_resolved": "0.65 eV"}}, "failed": {"barrier for electrons": "an error in a change of 1.63 eV, against a bar of 0.50 and 1.60 for predicting no change"}}, "known_limit": "Against 12 measured cases on GaN and SiC, ten of this method's conduction edges were within about 0.8 eV, as often high as low. MgO's was about 3 eV too low, and that of an oxide of Al and Ti 1.5 eV too high. So a change in the barrier for electrons between insulators was no better than predicting none.", "caveats": ["By our own rule, a cell is partly crystallised if its cations' strongest Bragg peak is over half a perfect crystal's. Glassy ones have 0.15 to 0.4 of it, and some lie between.", "The hybrid's gaps of these glasses can miss those of real films by about 2 eV either way. Silica's is 9.9 eV against a measured 8.9 (Afanas'ev and Stesmans, 2000), and MgO's barriers on GaN are 2.3 eV for holes and 0.1 for electrons, against a measured 1.2 and 2.8 (Supardan and colleagues, 2019)."], "against_photoemission": "This very pair wasn't compared. In the check's SiO₂ on 4H-SiC, the insulator's conduction edge over the channel's valence edge is 0.13 eV above one group's measured value, and the barrier for holes is 0.88 eV above one group's measured value. This design may miss by another amount.", "quench_ps": 13.8, "partly_crystallised": false, "strongest_bragg_peak_of_the_cations": 0.298, "barriers_ev": {"electrons": 4.626, "holes": 2.355}, "r2scan_gap_at_one_k_point_ev": 0.291, "largest_force_left_ev_angstrom": 0.117, "structure_from_learned_potential": {"lattice_angstrom": [[9.228, 5.328, 0.0], [-9.228, 5.328, 0.0], [0.0, 0.0, 47.064]], "sites_fractional": [["Si", 0.0016, 0.5082, 0.5806], ["Si", 0.1639, 0.8344, 0.5818], ["Si", 0.9949, 0.9988, 0.581], ["Si", 0.1671, 0.3341, 0.5755], ["Si", 0.3301, 0.6713, 0.5817], ["Si", 0.3361, 0.1698, 0.5841], ["Si", 0.5062, 0.5067, 0.5832], ["Si", 0.6773, 0.8393, 0.5827], ["Si", 0.501, 0.9892, 0.5832], ["Si", 0.6691, 0.3317, 0.5827], ["Si", 0.8346, 0.6675, 0.5799], ["Si", 0.8325, 0.1697, 0.5825], ["C", 0.1671, 0.6706, 0.5673], ["C", 0.3358, 0.0009, 0.5711], ["C", 0.1672, 0.1663, 0.5696], ["C", 0.3344, 0.5023, 0.5702], ["C", 0.5036, 0.8284, 0.5685], ["C", 0.5022, 0.3362, 0.5705], ["C", 0.6694, 0.6701, 0.5687], ["C", 0.8347, 0.0065, 0.5679], ["C", 0.6638, 0.1628, 0.5693], ["C", 0.8317, 0.4982, 0.5676], ["C", 0.0007, 0.8364, 0.5675], ["C", 0.0011, 0.3374, 0.5696], ["Si", 0.1667, 0.668, 0.528], ["Si", 0.3342, 0.0003, 0.5296], ["Si", 0.1668, 0.166, 0.5283], ["Si", 0.3342, 0.5011, 0.5284], ["Si", 0.5011, 0.8328, 0.5287], ["Si", 0.501, 0.3339, 0.5294], ["Si", 0.6671, 0.6674, 0.5286], ["Si", 0.8326, 0.0007, 0.5283], ["Si", 0.6655, 0.1652, 0.529], ["Si", 0.8326, 0.4996, 0.5282], ["Si", 0.0, 0.8336, 0.5281], ["Si", 0.9995, 0.3338, 0.5281], ["C", 0.1667, 0.5, 0.5155], ["C", 0.3333, 0.8333, 0.5155], ["C", 0.1667, 1.0, 0.5155], ["C", 0.3333, 0.3333, 0.5155], ["C", 0.5, 0.6667, 0.5155], ["C", 0.5, 0.1667, 0.5155], ["C", 0.6667, 0.5, 0.5155], ["C", 0.8333, 0.8333, 0.5155], ["C", 0.6667, 1.0, 0.5155], ["C", 0.8333, 0.3333, 0.5155], ["C", 0.0, 0.6667, 0.5155], ["C", 0.0, 0.1667, 0.5155], ["Si", 0.1667, 0.5, 0.4753], ["Si", 0.3333, 0.8333, 0.4753], ["Si", 0.1667, 1.0, 0.4753], ["Si", 0.3333, 0.3333, 0.4753], ["Si", 0.5, 0.6667, 0.4753], ["Si", 0.5, 0.1667, 0.4753], ["Si", 0.6667, 0.5, 0.4753], ["Si", 0.8333, 0.8333, 0.4753], ["Si", 0.6667, 1.0, 0.4753], ["Si", 0.8333, 0.3333, 0.4753], ["Si", 0.0, 0.6667, 0.4753], ["Si", 0.0, 0.1667, 0.4753], ["C", 0.1667, 0.6667, 0.4619], ["C", 0.3333, 0.0, 0.4619], ["C", 0.1667, 0.1667, 0.4619], ["C", 0.3333, 0.5, 0.4619], ["C", 0.5, 0.8333, 0.4619], ["C", 0.5, 0.3333, 0.4619], ["C", 0.6667, 0.6667, 0.4619], ["C", 0.8333, 0.0, 0.4619], ["C", 0.6667, 0.1667, 0.4619], ["C", 0.8333, 0.5, 0.4619], ["C", 0.0, 0.8333, 0.4619], ["C", 0.0, 0.3333, 0.4619], ["Si", 0.1667, 0.6667, 0.4218], ["Si", 0.3333, 0.0, 0.4218], ["Si", 0.1667, 0.1667, 0.4218], ["Si", 0.3333, 0.5, 0.4218], ["Si", 0.5, 0.8333, 0.4218], ["Si", 0.5, 0.3333, 0.4218], ["Si", 0.6667, 0.6667, 0.4218], ["Si", 0.8333, 0.0, 0.4218], ["Si", 0.6667, 0.1667, 0.4218], ["Si", 0.8333, 0.5, 0.4218], ["Si", 0.0, 0.8333, 0.4218], ["Si", 0.0, 0.3333, 0.4218], ["C", 1.0, 0.5, 0.4085], ["C", 0.1667, 0.8333, 0.4085], ["C", 0.0, 0.0, 0.4085], ["C", 0.1667, 0.3333, 0.4085], ["C", 0.3333, 0.6667, 0.4085], ["C", 0.3333, 0.1667, 0.4085], ["C", 0.5, 0.5, 0.4085], ["C", 0.6667, 0.8333, 0.4085], ["C", 0.5, 1.0, 0.4085], ["C", 0.6667, 0.3333, 0.4085], ["C", 0.8333, 0.6667, 0.4085], ["C", 0.8333, 0.1667, 0.4085], ["Si", 1.0, 0.5, 0.3683], ["Si", 0.1667, 0.8333, 0.3683], ["Si", 0.0, 0.0, 0.3683], ["Si", 0.1667, 0.3333, 0.3683], ["Si", 0.3333, 0.6667, 0.3683], ["Si", 0.3333, 0.1667, 0.3683], ["Si", 0.5, 0.5, 0.3683], ["Si", 0.6667, 0.8333, 0.3683], ["Si", 0.5, 1.0, 0.3683], ["Si", 0.6667, 0.3333, 0.3683], ["Si", 0.8333, 0.6667, 0.3683], ["Si", 0.8333, 0.1667, 0.3683], ["C", 0.1667, 0.6667, 0.3549], ["C", 0.3333, 0.0, 0.3549], ["C", 0.1667, 0.1667, 0.3549], ["C", 0.3333, 0.5, 0.3549], ["C", 0.5, 0.8333, 0.3549], ["C", 0.5, 0.3333, 0.3549], ["C", 0.6667, 0.6667, 0.3549], ["C", 0.8333, 0.0, 0.3549], ["C", 0.6667, 0.1667, 0.3549], ["C", 0.8333, 0.5, 0.3549], ["C", 0.0, 0.8333, 0.3549], ["C", 0.0, 0.3333, 0.3549], ["H", 0.1667, 0.6667, 0.3321], ["H", 0.3333, 0.0, 0.3321], ["H", 0.1667, 0.1667, 0.3321], ["H", 0.3333, 0.5, 0.3321], ["H", 0.5, 0.8333, 0.3321], ["H", 0.5, 0.3333, 0.3321], ["H", 0.6667, 0.6667, 0.3321], ["H", 0.8333, 0.0, 0.3321], ["H", 0.6667, 0.1667, 0.3321], ["H", 0.8333, 0.5, 0.3321], ["H", 0.0, 0.8333, 0.3321], ["H", 0.0, 0.3333, 0.3321], ["Si", 0.0044, 0.5031, 0.0009], ["Si", 0.1634, 0.8342, 0.0005], ["Si", 0.0036, 0.0083, 0.999], ["Si", 0.167, 0.3365, 0.0023], ["Si", 0.3348, 0.6722, 0.9987], ["Si", 0.3301, 0.1687, 0.9994], ["Si", 0.4981, 0.5016, 0.001], ["Si", 0.6666, 0.8322, 0.0003], ["Si", 0.4944, 0.9969, 0.9987], ["Si", 0.6643, 0.3295, 0.997], ["Si", 0.8251, 0.6652, 0.9992], ["Si", 0.8384, 0.1738, 0.9991], ["C", 0.1688, 0.6703, 0.0135], ["C", 0.3318, 0.0021, 0.0129], ["C", 0.1675, 0.1696, 0.0143], ["C", 0.3333, 0.5048, 0.0133], ["C", 0.5006, 0.8352, 0.0129], ["C", 0.5003, 0.3333, 0.012], ["C", 0.6645, 0.6669, 0.0149], ["C", 0.834, 0.0033, 0.0117], ["C", 0.6652, 0.165, 0.0113], ["C", 0.8318, 0.4995, 0.0112], ["C", 0.9953, 0.8346, 0.012], ["C", 0.9999, 0.3357, 0.0151], ["Si", 0.1675, 0.6672, 0.0536], ["Si", 0.3333, 0.0006, 0.0532], ["Si", 0.1668, 0.1668, 0.0539], ["Si", 0.3335, 0.5016, 0.0536], ["Si", 0.4999, 0.8335, 0.0533], ["Si", 0.5004, 0.3331, 0.0529], ["Si", 0.6664, 0.6667, 0.0541], ["Si", 0.8337, 0.0008, 0.0529], ["Si", 0.6663, 0.1663, 0.0526], ["Si", 0.8324, 0.4995, 0.0527], ["Si", 0.9988, 0.8336, 0.053], ["Si", 0.9996, 0.3334, 0.0543], ["C", 0.1667, 0.5, 0.0668], ["C", 0.3333, 0.8333, 0.0668], ["C", 0.1667, 1.0, 0.0668], ["C", 0.3333, 0.3333, 0.0668], ["C", 0.5, 0.6667, 0.0668], ["C", 0.5, 0.1667, 0.0668], ["C", 0.6667, 0.5, 0.0668], ["C", 0.8333, 0.8333, 0.0668], ["C", 0.6667, 1.0, 0.0668], ["C", 0.8333, 0.3333, 0.0668], ["C", 0.0, 0.6667, 0.0668], ["C", 0.0, 0.1667, 0.0668], ["Si", 0.1667, 0.5, 0.107], ["Si", 0.3333, 0.8333, 0.107], ["Si", 0.1667, 1.0, 0.107], ["Si", 0.3333, 0.3333, 0.107], ["Si", 0.5, 0.6667, 0.107], ["Si", 0.5, 0.1667, 0.107], ["Si", 0.6667, 0.5, 0.107], ["Si", 0.8333, 0.8333, 0.107], ["Si", 0.6667, 1.0, 0.107], ["Si", 0.8333, 0.3333, 0.107], ["Si", 0.0, 0.6667, 0.107], ["Si", 0.0, 0.1667, 0.107], ["C", 0.1667, 0.6667, 0.1204], ["C", 0.3333, 0.0, 0.1204], ["C", 0.1667, 0.1667, 0.1204], ["C", 0.3333, 0.5, 0.1204], ["C", 0.5, 0.8333, 0.1204], ["C", 0.5, 0.3333, 0.1204], ["C", 0.6667, 0.6667, 0.1204], ["C", 0.8333, 0.0, 0.1204], ["C", 0.6667, 0.1667, 0.1204], ["C", 0.8333, 0.5, 0.1204], ["C", 0.0, 0.8333, 0.1204], ["C", 0.0, 0.3333, 0.1204], ["Si", 0.1667, 0.6667, 0.1605], ["Si", 0.3333, 0.0, 0.1605], ["Si", 0.1667, 0.1667, 0.1605], ["Si", 0.3333, 0.5, 0.1605], ["Si", 0.5, 0.8333, 0.1605], ["Si", 0.5, 0.3333, 0.1605], ["Si", 0.6667, 0.6667, 0.1605], ["Si", 0.8333, 0.0, 0.1605], ["Si", 0.6667, 0.1667, 0.1605], ["Si", 0.8333, 0.5, 0.1605], ["Si", 0.0, 0.8333, 0.1605], ["Si", 0.0, 0.3333, 0.1605], ["C", 1.0, 0.5, 0.1738], ["C", 0.1667, 0.8333, 0.1738], ["C", 0.0, 0.0, 0.1738], ["C", 0.1667, 0.3333, 0.1738], ["C", 0.3333, 0.6667, 0.1738], ["C", 0.3333, 0.1667, 0.1738], ["C", 0.5, 0.5, 0.1738], ["C", 0.6667, 0.8333, 0.1738], ["C", 0.5, 1.0, 0.1738], ["C", 0.6667, 0.3333, 0.1738], ["C", 0.8333, 0.6667, 0.1738], ["C", 0.8333, 0.1667, 0.1738], ["Si", 1.0, 0.5, 0.214], ["Si", 0.1667, 0.8333, 0.214], ["Si", 0.0, 0.0, 0.214], ["Si", 0.1667, 0.3333, 0.214], ["Si", 0.3333, 0.6667, 0.214], ["Si", 0.3333, 0.1667, 0.214], ["Si", 0.5, 0.5, 0.214], ["Si", 0.6667, 0.8333, 0.214], ["Si", 0.5, 1.0, 0.214], ["Si", 0.6667, 0.3333, 0.214], ["Si", 0.8333, 0.6667, 0.214], ["Si", 0.8333, 0.1667, 0.214], ["C", 0.1667, 0.6667, 0.2274], ["C", 0.3333, 0.0, 0.2274], ["C", 0.1667, 0.1667, 0.2274], ["C", 0.3333, 0.5, 0.2274], ["C", 0.5, 0.8333, 0.2274], ["C", 0.5, 0.3333, 0.2274], ["C", 0.6667, 0.6667, 0.2274], ["C", 0.8333, 0.0, 0.2274], ["C", 0.6667, 0.1667, 0.2274], ["C", 0.8333, 0.5, 0.2274], ["C", 0.0, 0.8333, 0.2274], ["C", 0.0, 0.3333, 0.2274], ["H", 0.1667, 0.6667, 0.2501], ["H", 0.3333, 0.0, 0.2501], ["H", 0.1667, 0.1667, 0.2501], ["H", 0.3333, 0.5, 0.2501], ["H", 0.5, 0.8333, 0.2501], ["H", 0.5, 0.3333, 0.2501], ["H", 0.6667, 0.6667, 0.2501], ["H", 0.8333, 0.0, 0.2501], ["H", 0.6667, 0.1667, 0.2501], ["H", 0.8333, 0.5, 0.2501], ["H", 0.0, 0.8333, 0.2501], ["H", 0.0, 0.3333, 0.2501], ["Si", 0.4845, 0.6962, 0.8008], ["O", 0.6508, 0.6278, 0.7479], ["O", 0.7295, 0.4585, 0.6939], ["Si", 0.5053, 0.5771, 0.8919], ["O", 0.9931, 0.9546, 0.7096], ["O", 0.8084, 0.1361, 0.7235], ["O", 0.5698, 0.9064, 0.7429], ["O", 0.5022, 0.9463, 0.6165], ["O", 0.9459, 0.3419, 0.8434], ["Si", 0.5307, 0.4577, 0.749], ["O", 0.2852, 0.8206, 0.9186], ["O", 0.2347, 0.274, 0.8023], ["Si", 0.0825, 0.944, 0.854], ["Si", 0.6581, 0.429, 0.8797], ["Si", 0.4928, 0.0596, 0.6746], ["Si", 0.8343, 0.3915, 0.8322], ["O", 0.9908, 0.7151, 0.9297], ["O", 0.8509, 0.6702, 0.6142], ["O", 0.1326, 0.787, 0.7967], ["B", 0.8961, 0.023, 0.8795], ["Si", 0.7129, 0.327, 0.7713], ["O", 0.4703, 0.9763, 0.9639], ["Si", 0.3085, 0.2009, 0.6523], ["O", 0.3388, 0.4919, 0.9027], ["O", 0.9875, 0.9711, 0.8778], ["O", 0.49, 0.8085, 0.8246], ["O", 0.1301, 0.6491, 0.7517], ["O", 0.8027, 0.9885, 0.9021], ["O", 0.3128, 0.6826, 0.6157], ["O", 0.6539, 0.3084, 0.9622], ["O", 0.1139, 0.89, 0.745], ["O", 0.1732, 0.0799, 0.833], ["O", 0.9754, 0.9938, 0.615], ["Si", 0.0228, 0.352, 0.9534], ["O", 0.0255, 0.0372, 0.9645], ["O", 0.8698, 0.3775, 0.66], ["O", 0.4686, 0.6876, 0.6537], ["O", 0.1607, 0.8294, 0.9664], ["O", 0.7156, 0.8612, 0.6171], ["Si", 0.6911, 0.2933, 0.9293], ["O", 0.8586, 0.8895, 0.7573], ["O", 0.5407, 0.7106, 0.8715], ["O", 0.641, 0.1243, 0.6563], ["O", 0.343, 0.6929, 0.9635], ["O", 0.8714, 0.209, 0.9645], ["O", 0.0978, 0.0297, 0.7843], ["O", 0.3181, 0.7502, 0.8661], ["Si", 0.0305, 0.9862, 0.7488], ["O", 0.069, 0.6172, 0.8887], ["Si", 0.9723, 0.7107, 0.8107], ["B", 0.4446, 0.8426, 0.7585], ["O", 0.0183, 0.1995, 0.6904], ["Si", 0.6546, 0.9967, 0.9042], ["O", 0.8516, 0.6745, 0.7863], ["O", 0.3447, 0.3704, 0.6552], ["O", 0.9637, 0.8104, 0.8352], ["O", 0.1369, 0.8141, 0.6164], ["O", 0.1835, 0.8952, 0.8715], ["Si", 0.1802, 0.8108, 0.7636], ["O", 0.5401, 0.0748, 0.7069], ["O", 0.5101, 0.4169, 0.7149], ["O", 0.3265, 0.1779, 0.618], ["Si", 0.8864, 0.5071, 0.6807], ["Si", 0.426, 0.8028, 0.6392], ["O", 0.3128, 0.171, 0.9647], ["O", 0.5366, 0.4707, 0.8721], ["Si", 0.1711, 0.1064, 0.9438], ["O", 0.06, 0.3657, 0.9203], ["O", 0.0241, 0.4943, 0.9666], ["Si", 0.9305, 0.5824, 0.9082], ["Si", 0.478, 0.5382, 0.6505], ["B", 0.6127, 0.4781, 0.6943], ["Si", 0.4036, 0.8351, 0.9426], ["O", 0.5841, 0.9748, 0.8724], ["O", 0.753, 0.3096, 0.8034], ["O", 0.5041, 0.5176, 0.9664], ["O", 0.4187, 0.1579, 0.6675], ["O", 0.0564, 0.3814, 0.7347], ["O", 0.9984, 0.543, 0.7052], ["O", 0.6632, 0.8084, 0.9657], ["Si", 0.76, 0.2562, 0.6386], ["O", 0.1199, 0.3151, 0.8707], ["O", 0.8054, 0.5776, 0.8882], ["O", 0.6366, 0.1681, 0.7579], ["O", 0.8917, 0.1126, 0.8588], ["O", 0.1574, 0.3404, 0.9677], ["O", 0.787, 0.6535, 0.9648], ["Si", 0.1812, 0.3469, 0.9028], ["O", 0.3774, 0.4167, 0.763], ["O", 0.5173, 0.5315, 0.6169], ["O", 0.6526, 0.7449, 0.7963], ["O", 0.5914, 0.3217, 0.9072], ["B", 0.9865, 0.2581, 0.8577], ["O", 0.8638, 0.9541, 0.6598], ["Si", 0.2136, 0.7759, 0.8864], ["O", 0.1894, 0.215, 0.9183], ["B", 0.3309, 0.4022, 0.7911], ["O", 0.3549, 0.8993, 0.7586], ["O", 0.5941, 0.3771, 0.7684], ["O", 0.3855, 0.5249, 0.808], ["B", 0.1659, 0.1247, 0.8051], ["O", 0.8379, 0.1927, 0.6169], ["O", 0.9625, 0.6548, 0.6615], ["Si", 0.4855, 0.8145, 0.8585], ["Si", 0.9912, 0.6704, 0.6285], ["O", 0.8559, 0.4371, 0.7536], ["O", 0.0008, 0.5326, 0.6147], ["O", 0.6834, 0.3232, 0.6171], ["Si", 0.0056, 0.0443, 0.6821], ["O", 0.8552, 0.4235, 0.923], ["O", 0.5377, 0.8591, 0.9227], ["O", 0.6178, 0.6388, 0.9188], ["O", 0.9365, 0.5597, 0.825], ["B", 0.1032, 0.8355, 0.9406], ["Si", 0.6443, 0.6572, 0.9523], ["Si", 0.9856, 0.2161, 0.7239], ["O", 0.1481, 0.0894, 0.662], ["B", 0.8501, 0.9359, 0.6317], ["O", 0.0617, 0.1531, 0.744], ["Si", 0.01, 0.5025, 0.7378], ["Si", 0.6424, 0.0727, 0.7325], ["O", 0.4106, 0.7195, 0.7729], ["Si", 0.7564, 0.7388, 0.7721], ["O", 0.3952, 0.8866, 0.6646], ["O", 0.1495, 0.9648, 0.9274], ["O", 0.7038, 0.3575, 0.8544], ["O", 0.6028, 0.5553, 0.6717], ["O", 0.6792, 0.1432, 0.9191]]}, "structure_after_r2scan": {"lattice_angstrom": [[9.228, 5.328, 0.0], [-9.228, 5.328, 0.0], [0.0, 0.0, 47.064]], "sites_fractional": [["Si", 0.0013, 0.5068, 0.5811], ["Si", 0.1635, 0.8328, 0.5823], ["Si", 0.9948, 0.9971, 0.5815], ["Si", 0.1669, 0.3329, 0.5758], ["Si", 0.3298, 0.6698, 0.5819], ["Si", 0.3359, 0.1679, 0.5846], ["Si", 0.5051, 0.5042, 0.5836], ["Si", 0.677, 0.8371, 0.5832], ["Si", 0.5009, 0.9874, 0.5838], ["Si", 0.6682, 0.33, 0.5832], ["Si", 0.8342, 0.6656, 0.5807], ["Si", 0.8322, 0.1688, 0.5829], ["C", 0.1669, 0.6692, 0.5675], ["C", 0.3355, 0.9994, 0.5714], ["C", 0.1671, 0.165, 0.5698], ["C", 0.3343, 0.5012, 0.5701], ["C", 0.5036, 0.8273, 0.5687], ["C", 0.5015, 0.3344, 0.5707], ["C", 0.6688, 0.6678, 0.569], ["C", 0.8345, 0.0053, 0.5683], ["C", 0.6634, 0.1615, 0.5696], ["C", 0.8311, 0.4968, 0.568], ["C", 0.0001, 0.8347, 0.5678], ["C", 0.0008, 0.3362, 0.5696], ["Si", 0.1666, 0.6678, 0.5283], ["Si", 0.3343, 0.9999, 0.5299], ["Si", 0.1667, 0.1657, 0.5284], ["Si", 0.3341, 0.5008, 0.5285], ["Si", 0.5011, 0.8325, 0.5289], ["Si", 0.5011, 0.3335, 0.5297], ["Si", 0.6671, 0.6669, 0.529], ["Si", 0.8323, 0.0005, 0.5287], ["Si", 0.6652, 0.1646, 0.5293], ["Si", 0.8325, 0.4994, 0.5285], ["Si", 0.9998, 0.8333, 0.5284], ["Si", 0.9995, 0.3337, 0.5282], ["C", 0.1667, 0.5, 0.5155], ["C", 0.3333, 0.8333, 0.5155], ["C", 0.1667, 1.0, 0.5155], ["C", 0.3333, 0.3333, 0.5155], ["C", 0.5, 0.6667, 0.5155], ["C", 0.5, 0.1667, 0.5155], ["C", 0.6667, 0.5, 0.5155], ["C", 0.8333, 0.8333, 0.5155], ["C", 0.6667, 1.0, 0.5155], ["C", 0.8333, 0.3333, 0.5155], ["C", 0.0, 0.6667, 0.5155], ["C", 0.0, 0.1667, 0.5155], ["Si", 0.1667, 0.5, 0.4753], ["Si", 0.3333, 0.8333, 0.4753], ["Si", 0.1667, 1.0, 0.4753], ["Si", 0.3333, 0.3333, 0.4753], ["Si", 0.5, 0.6667, 0.4753], ["Si", 0.5, 0.1667, 0.4753], ["Si", 0.6667, 0.5, 0.4753], ["Si", 0.8333, 0.8333, 0.4753], ["Si", 0.6667, 1.0, 0.4753], ["Si", 0.8333, 0.3333, 0.4753], ["Si", 0.0, 0.6667, 0.4753], ["Si", 0.0, 0.1667, 0.4753], ["C", 0.1667, 0.6667, 0.4619], ["C", 0.3333, 0.0, 0.4619], ["C", 0.1667, 0.1667, 0.4619], ["C", 0.3333, 0.5, 0.4619], ["C", 0.5, 0.8333, 0.4619], ["C", 0.5, 0.3333, 0.4619], ["C", 0.6667, 0.6667, 0.4619], ["C", 0.8333, 0.0, 0.4619], ["C", 0.6667, 0.1667, 0.4619], ["C", 0.8333, 0.5, 0.4619], ["C", 0.0, 0.8333, 0.4619], ["C", 0.0, 0.3333, 0.4619], ["Si", 0.1667, 0.6667, 0.4218], ["Si", 0.3333, 0.0, 0.4218], ["Si", 0.1667, 0.1667, 0.4218], ["Si", 0.3333, 0.5, 0.4218], ["Si", 0.5, 0.8333, 0.4218], ["Si", 0.5, 0.3333, 0.4218], ["Si", 0.6667, 0.6667, 0.4218], ["Si", 0.8333, 0.0, 0.4218], ["Si", 0.6667, 0.1667, 0.4218], ["Si", 0.8333, 0.5, 0.4218], ["Si", 0.0, 0.8333, 0.4218], ["Si", 0.0, 0.3333, 0.4218], ["C", 1.0, 0.5, 0.4085], ["C", 0.1667, 0.8333, 0.4085], ["C", 0.0, 0.0, 0.4085], ["C", 0.1667, 0.3333, 0.4085], ["C", 0.3333, 0.6667, 0.4085], ["C", 0.3333, 0.1667, 0.4085], ["C", 0.5, 0.5, 0.4085], ["C", 0.6667, 0.8333, 0.4085], ["C", 0.5, 1.0, 0.4085], ["C", 0.6667, 0.3333, 0.4085], ["C", 0.8333, 0.6667, 0.4085], ["C", 0.8333, 0.1667, 0.4085], ["Si", 1.0, 0.5, 0.3683], ["Si", 0.1667, 0.8333, 0.3683], ["Si", 0.0, 0.0, 0.3683], ["Si", 0.1667, 0.3333, 0.3683], ["Si", 0.3333, 0.6667, 0.3683], ["Si", 0.3333, 0.1667, 0.3683], ["Si", 0.5, 0.5, 0.3683], ["Si", 0.6667, 0.8333, 0.3683], ["Si", 0.5, 1.0, 0.3683], ["Si", 0.6667, 0.3333, 0.3683], ["Si", 0.8333, 0.6667, 0.3683], ["Si", 0.8333, 0.1667, 0.3683], ["C", 0.1667, 0.6667, 0.3549], ["C", 0.3333, 0.0, 0.3549], ["C", 0.1667, 0.1667, 0.3549], ["C", 0.3333, 0.5, 0.3549], ["C", 0.5, 0.8333, 0.3549], ["C", 0.5, 0.3333, 0.3549], ["C", 0.6667, 0.6667, 0.3549], ["C", 0.8333, 0.0, 0.3549], ["C", 0.6667, 0.1667, 0.3549], ["C", 0.8333, 0.5, 0.3549], ["C", 0.0, 0.8333, 0.3549], ["C", 0.0, 0.3333, 0.3549], ["H", 0.1667, 0.6667, 0.3321], ["H", 0.3333, 0.0, 0.3321], ["H", 0.1667, 0.1667, 0.3321], ["H", 0.3333, 0.5, 0.3321], ["H", 0.5, 0.8333, 0.3321], ["H", 0.5, 0.3333, 0.3321], ["H", 0.6667, 0.6667, 0.3321], ["H", 0.8333, 0.0, 0.3321], ["H", 0.6667, 0.1667, 0.3321], ["H", 0.8333, 0.5, 0.3321], ["H", 0.0, 0.8333, 0.3321], ["H", 0.0, 0.3333, 0.3321], ["Si", 0.0043, 0.5011, 0.0012], ["Si", 0.1617, 0.8311, 0.0007], ["Si", 0.0033, 0.0057, 0.9994], ["Si", 0.1665, 0.3343, 0.0027], ["Si", 0.3343, 0.6699, 0.9992], ["Si", 0.3296, 0.1669, 0.9998], ["Si", 0.4981, 0.4998, 0.0013], ["Si", 0.6664, 0.8299, 0.0004], ["Si", 0.4935, 0.9945, 0.9989], ["Si", 0.6642, 0.3275, 0.9973], ["Si", 0.8258, 0.6635, 0.9997], ["Si", 0.838, 0.1719, 0.9995], ["C", 0.1683, 0.6686, 0.0138], ["C", 0.3307, 0.9998, 0.0129], ["C", 0.167, 0.1679, 0.0146], ["C", 0.3331, 0.5027, 0.0135], ["C", 0.5009, 0.8335, 0.0131], ["C", 0.5002, 0.3317, 0.0121], ["C", 0.6646, 0.6651, 0.0152], ["C", 0.8336, 0.0014, 0.0118], ["C", 0.6646, 0.163, 0.0115], ["C", 0.8318, 0.4976, 0.0114], ["C", 0.9951, 0.8329, 0.0125], ["C", 0.9995, 0.3339, 0.0154], ["Si", 0.1674, 0.6669, 0.0535], ["Si", 0.333, 0.0001, 0.0531], ["Si", 0.1666, 0.1665, 0.0539], ["Si", 0.3335, 0.5012, 0.0536], ["Si", 0.5001, 0.8333, 0.0532], ["Si", 0.5004, 0.3327, 0.0529], ["Si", 0.6664, 0.6665, 0.0541], ["Si", 0.8335, 0.0004, 0.0528], ["Si", 0.6662, 0.1658, 0.0526], ["Si", 0.8325, 0.4991, 0.0526], ["Si", 0.9986, 0.8332, 0.053], ["Si", 0.9995, 0.3331, 0.0543], ["C", 0.1667, 0.5, 0.0668], ["C", 0.3333, 0.8333, 0.0668], ["C", 0.1667, 1.0, 0.0668], ["C", 0.3333, 0.3333, 0.0668], ["C", 0.5, 0.6667, 0.0668], ["C", 0.5, 0.1667, 0.0668], ["C", 0.6667, 0.5, 0.0668], ["C", 0.8333, 0.8333, 0.0668], ["C", 0.6667, 1.0, 0.0668], ["C", 0.8333, 0.3333, 0.0668], ["C", 0.0, 0.6667, 0.0668], ["C", 0.0, 0.1667, 0.0668], ["Si", 0.1667, 0.5, 0.107], ["Si", 0.3333, 0.8333, 0.107], ["Si", 0.1667, 1.0, 0.107], ["Si", 0.3333, 0.3333, 0.107], ["Si", 0.5, 0.6667, 0.107], ["Si", 0.5, 0.1667, 0.107], ["Si", 0.6667, 0.5, 0.107], ["Si", 0.8333, 0.8333, 0.107], ["Si", 0.6667, 1.0, 0.107], ["Si", 0.8333, 0.3333, 0.107], ["Si", 0.0, 0.6667, 0.107], ["Si", 0.0, 0.1667, 0.107], ["C", 0.1667, 0.6667, 0.1204], ["C", 0.3333, 0.0, 0.1204], ["C", 0.1667, 0.1667, 0.1204], ["C", 0.3333, 0.5, 0.1204], ["C", 0.5, 0.8333, 0.1204], ["C", 0.5, 0.3333, 0.1204], ["C", 0.6667, 0.6667, 0.1204], ["C", 0.8333, 0.0, 0.1204], ["C", 0.6667, 0.1667, 0.1204], ["C", 0.8333, 0.5, 0.1204], ["C", 0.0, 0.8333, 0.1204], ["C", 0.0, 0.3333, 0.1204], ["Si", 0.1667, 0.6667, 0.1605], ["Si", 0.3333, 0.0, 0.1605], ["Si", 0.1667, 0.1667, 0.1605], ["Si", 0.3333, 0.5, 0.1605], ["Si", 0.5, 0.8333, 0.1605], ["Si", 0.5, 0.3333, 0.1605], ["Si", 0.6667, 0.6667, 0.1605], ["Si", 0.8333, 0.0, 0.1605], ["Si", 0.6667, 0.1667, 0.1605], ["Si", 0.8333, 0.5, 0.1605], ["Si", 0.0, 0.8333, 0.1605], ["Si", 0.0, 0.3333, 0.1605], ["C", 1.0, 0.5, 0.1738], ["C", 0.1667, 0.8333, 0.1738], ["C", 0.0, 0.0, 0.1738], ["C", 0.1667, 0.3333, 0.1738], ["C", 0.3333, 0.6667, 0.1738], ["C", 0.3333, 0.1667, 0.1738], ["C", 0.5, 0.5, 0.1738], ["C", 0.6667, 0.8333, 0.1738], ["C", 0.5, 1.0, 0.1738], ["C", 0.6667, 0.3333, 0.1738], ["C", 0.8333, 0.6667, 0.1738], ["C", 0.8333, 0.1667, 0.1738], ["Si", 1.0, 0.5, 0.214], ["Si", 0.1667, 0.8333, 0.214], ["Si", 0.0, 0.0, 0.214], ["Si", 0.1667, 0.3333, 0.214], ["Si", 0.3333, 0.6667, 0.214], ["Si", 0.3333, 0.1667, 0.214], ["Si", 0.5, 0.5, 0.214], ["Si", 0.6667, 0.8333, 0.214], ["Si", 0.5, 1.0, 0.214], ["Si", 0.6667, 0.3333, 0.214], ["Si", 0.8333, 0.6667, 0.214], ["Si", 0.8333, 0.1667, 0.214], ["C", 0.1667, 0.6667, 0.2274], ["C", 0.3333, 0.0, 0.2274], ["C", 0.1667, 0.1667, 0.2274], ["C", 0.3333, 0.5, 0.2274], ["C", 0.5, 0.8333, 0.2274], ["C", 0.5, 0.3333, 0.2274], ["C", 0.6667, 0.6667, 0.2274], ["C", 0.8333, 0.0, 0.2274], ["C", 0.6667, 0.1667, 0.2274], ["C", 0.8333, 0.5, 0.2274], ["C", 0.0, 0.8333, 0.2274], ["C", 0.0, 0.3333, 0.2274], ["H", 0.1667, 0.6667, 0.2501], ["H", 0.3333, 0.0, 0.2501], ["H", 0.1667, 0.1667, 0.2501], ["H", 0.3333, 0.5, 0.2501], ["H", 0.5, 0.8333, 0.2501], ["H", 0.5, 0.3333, 0.2501], ["H", 0.6667, 0.6667, 0.2501], ["H", 0.8333, 0.0, 0.2501], ["H", 0.6667, 0.1667, 0.2501], ["H", 0.8333, 0.5, 0.2501], ["H", 0.0, 0.8333, 0.2501], ["H", 0.0, 0.3333, 0.2501], ["Si", 0.4898, 0.6809, 0.8017], ["O", 0.653, 0.6081, 0.7493], ["O", 0.739, 0.4682, 0.6959], ["Si", 0.5088, 0.568, 0.8921], ["O", 0.9967, 0.9386, 0.7101], ["O", 0.8079, 0.1163, 0.7241], ["O", 0.5661, 0.8837, 0.7416], ["O", 0.5037, 0.9427, 0.617], ["O", 0.9385, 0.3213, 0.8444], ["Si", 0.5304, 0.4391, 0.7492], ["O", 0.2838, 0.8118, 0.9194], ["O", 0.2418, 0.2597, 0.8044], ["Si", 0.0781, 0.9259, 0.8549], ["Si", 0.6577, 0.4162, 0.8794], ["Si", 0.4951, 0.0535, 0.6753], ["Si", 0.8325, 0.3753, 0.8325], ["O", 0.99, 0.7103, 0.9284], ["O", 0.8509, 0.6677, 0.6151], ["O", 0.1355, 0.7724, 0.7983], ["B", 0.8958, 0.0062, 0.8805], ["Si", 0.7108, 0.3042, 0.7709], ["O", 0.4673, 0.9706, 0.9643], ["Si", 0.3094, 0.1927, 0.653], ["O", 0.3421, 0.4844, 0.903], ["O", 0.9826, 0.9485, 0.8794], ["O", 0.4943, 0.7944, 0.8251], ["O", 0.1214, 0.6247, 0.7542], ["O", 0.8051, 0.9805, 0.9033], ["O", 0.313, 0.6799, 0.616], ["O", 0.6541, 0.3037, 0.9626], ["O", 0.1139, 0.8715, 0.7465], ["O", 0.1668, 0.0631, 0.8343], ["O", 0.9762, 0.991, 0.6155], ["Si", 0.0234, 0.3489, 0.9535], ["O", 0.0264, 0.0314, 0.965], ["O", 0.8661, 0.3765, 0.6605], ["O", 0.4649, 0.679, 0.6543], ["O", 0.1508, 0.8175, 0.9667], ["O", 0.7157, 0.8551, 0.6177], ["Si", 0.6927, 0.2864, 0.9297], ["O", 0.8608, 0.8714, 0.7583], ["O", 0.5484, 0.7051, 0.8725], ["O", 0.6432, 0.1212, 0.6569], ["O", 0.3434, 0.689, 0.9642], ["O", 0.8721, 0.2071, 0.965], ["O", 0.1007, 0.0168, 0.7851], ["O", 0.3247, 0.7408, 0.8675], ["Si", 0.0326, 0.9698, 0.7501], ["O", 0.0724, 0.6048, 0.8894], ["Si", 0.9739, 0.6934, 0.8118], ["B", 0.4439, 0.8198, 0.7582], ["O", 0.0181, 0.1823, 0.6908], ["Si", 0.6575, 0.9898, 0.9047], ["O", 0.8544, 0.6554, 0.7872], ["O", 0.3435, 0.3613, 0.6563], ["O", 0.9609, 0.7916, 0.8361], ["O", 0.1366, 0.8123, 0.6169], ["O", 0.1832, 0.8814, 0.8721], ["Si", 0.1787, 0.7901, 0.7648], ["O", 0.543, 0.0657, 0.7076], ["O", 0.5095, 0.4073, 0.7148], ["O", 0.327, 0.1729, 0.6185], ["Si", 0.891, 0.5077, 0.6817], ["Si", 0.4268, 0.7973, 0.6395], ["O", 0.3123, 0.1681, 0.9653], ["O", 0.5369, 0.4597, 0.8724], ["Si", 0.1713, 0.1005, 0.9442], ["O", 0.064, 0.3633, 0.9206], ["O", 0.0265, 0.4912, 0.967], ["Si", 0.9319, 0.5739, 0.9078], ["Si", 0.4751, 0.53, 0.6512], ["B", 0.615, 0.4751, 0.6948], ["Si", 0.4044, 0.8298, 0.943], ["O", 0.5882, 0.967, 0.8728], ["O", 0.7552, 0.2986, 0.8031], ["O", 0.5065, 0.5161, 0.9668], ["O", 0.4212, 0.1521, 0.6684], ["O", 0.0563, 0.3639, 0.7345], ["O", 0.0048, 0.5343, 0.7055], ["O", 0.6645, 0.8041, 0.9659], ["Si", 0.7586, 0.2547, 0.6389], ["O", 0.1185, 0.3039, 0.8713], ["O", 0.806, 0.5644, 0.8875], ["O", 0.636, 0.1404, 0.7597], ["O", 0.8954, 0.0952, 0.8594], ["O", 0.1561, 0.3361, 0.9682], ["O", 0.7896, 0.6513, 0.9654], ["Si", 0.1828, 0.3412, 0.903], ["O", 0.3802, 0.4, 0.7643], ["O", 0.5124, 0.5246, 0.6174], ["O", 0.658, 0.7283, 0.7976], ["O", 0.5928, 0.3126, 0.9075], ["B", 0.985, 0.2412, 0.8582], ["O", 0.8647, 0.9374, 0.6604], ["Si", 0.216, 0.7641, 0.8869], ["O", 0.1885, 0.2096, 0.919], ["B", 0.3361, 0.3871, 0.7926], ["O", 0.3526, 0.8746, 0.7591], ["O", 0.5905, 0.3516, 0.7673], ["O", 0.3919, 0.51, 0.8094], ["B", 0.1673, 0.11, 0.8063], ["O", 0.8387, 0.1938, 0.6173], ["O", 0.9699, 0.6553, 0.6623], ["Si", 0.4909, 0.8059, 0.859], ["Si", 0.9921, 0.6684, 0.6291], ["O", 0.8497, 0.4105, 0.7519], ["O", 0.0004, 0.5305, 0.6152], ["O", 0.68, 0.3198, 0.6177], ["Si", 0.007, 0.0279, 0.6827], ["O", 0.857, 0.418, 0.924], ["O", 0.539, 0.8538, 0.9234], ["O", 0.6212, 0.6297, 0.919], ["O", 0.939, 0.5445, 0.8269], ["B", 0.1018, 0.8284, 0.9403], ["Si", 0.6473, 0.6537, 0.9524], ["Si", 0.9848, 0.1977, 0.7243], ["O", 0.15, 0.0769, 0.6625], ["B", 0.851, 0.9267, 0.6322], ["O", 0.0601, 0.1352, 0.7447], ["Si", 0.0079, 0.4833, 0.7378], ["Si", 0.6415, 0.0524, 0.7328], ["O", 0.4162, 0.7012, 0.7735], ["Si", 0.7596, 0.7201, 0.7731], ["O", 0.3975, 0.881, 0.6651], ["O", 0.1538, 0.9605, 0.9281], ["O", 0.7003, 0.3412, 0.8543], ["O", 0.6018, 0.5484, 0.6719], ["O", 0.6831, 0.1364, 0.92]]}, "definitions": "The barrier for holes is the channel's valence edge less the insulator's, and that for electrons is the insulator's conduction edge less the channel's. By our own rule, the glass's valence edge passes over one filled level for every 20 anions, which in oxides usually puts it 0.2 to 0.7 eV under the highest, and with nitrogen can put it further. Its conduction edge passes over up to as many empty levels that are spread over fewer than ten atoms.", "run_times": ["r²SCAN and HSE06 on the channel's crystal (8 atoms): 8 s on 16 vCPUs (Intel Xeon).", "melt, quench and vibrations of the glass with PET-MAD, 6 runs (116 atoms): 1,017 to 2,958 s each on 4 vCPUs (AMD EPYC, Intel Xeon).", "r²SCAN relaxation of the glass in the DFT code, 6 runs (116 atoms): 87 to 425 s each on 16 vCPUs (AMD EPYC, Intel Xeon).", "levels of the glass in the DFT code, once with HSE06 and twice with dielectric-dependent PBE0, 6 runs (116 atoms): 215 to 599 s each on 16 vCPUs (AMD EPYC, Intel Xeon).", "melt and quench of the insulator on the channel with PET-MAD, 10 runs (296 atoms): 900 to 2,930 s each on 16 vCPUs (AMD EPYC, Intel Xeon).", "r²SCAN relaxation of the stack in the DFT code, 10 runs (392 atoms): 201 to 431 s each on 16 vCPUs (Intel Xeon)."]}